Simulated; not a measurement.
{"formula": "BaSr2VF8", "space_group": "P2/m", "property": "altermagnetism and spin splitting", "method": {"name": "r²SCAN+U (U = 1 eV on V)", "program": "dft", "known_error": "Its classing of a given order agreed with a second analysis for all 137 antiferromagnets in our tests, so it is as sure as the calculated order and structure."}, "notes": ["The remaining notes are on the crystal's structure and ground state.", "In our tests on five chlorides and bromides, the gap in r²SCAN with a U was up to 1.5 eV too narrow. We have tested no fluoride, whose gap may be several eV too narrow.", "r²SCAN+U can choose the wrong magnetic order, or give one to a crystal that really has none."], "values": {"is_altermagnet": false, "largest_spin_moment_within_a_sphere_μB": 2.31}, "structure": {"cell": {"a": 4.273, "b": 7.928, "c": 5.658, "beta": 95.15}, "sites": [["Ba", "1a", 0, 0, 0], ["Sr", "2l", 0.5, 0.2683, 0.5], ["V", "1b", 0, 0.5, 0], ["F", "2m", 0.4807, 0, 0.7329], ["F", "2n", 0.4207, 0.5, 0.2256], ["F", "4o", 0.0424, 0.286, 0.7572]], "relaxed_in": "r²SCAN+U (U = 1 eV on V)", "starting_structure": "a calculated one from the Alexandria database"}, "ground_state": {"method": "r²SCAN+U", "program": "dft", "energy_above_hull_meV_per_atom": 83, "magnetic_order": "antiferromagnetic"}, "notes_on_the_results": {"notes": ["In the calculated order, spins are opposed in all of the V–V pairs at 4.27 Å and in all at 5.66 Å. The real crystal's pattern can be another.", "It isn't an altermagnet, since a translation takes one spin's atoms to the other's, which makes the two spins' bands the same at every k-point. None of the orders that were searched is one."]}}